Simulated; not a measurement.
{"material": "amorphous In₃₅Mg₂₉Sn₂₃Hf₁₃ oxide", "nominal_atomic_percent": {"Hf": 5.13, "In": 13.81, "Mg": 11.44, "O": 60.55, "Sn": 9.07}, "how_its_cells_were_made": "The learned potential PET-MAD-S 1.6 cooled 6 melts of about 101 atoms (starting temperature 3600 to 4100 K) at 78 to 250 K/ps, with its pressure corrected to DFT's, to 45% of their starting temperature, and then to 300 K in a few ps. VASP, in r²SCAN+rVV10 without spin, then relaxed each glass's atoms and volume at 0 K. Springs kept the hot anions from pairing. So fast a quench leaves more disorder than a real glass has, and the composition may really crystallise or unmix.", "cell": "Number 4 of 6. One cell's values scatter about the glass's.", "atoms_in_the_cell": {"Hf": 5, "In": 14, "Mg": 12, "O": 61, "Sn": 9}, "structure": {"method": "A learned potential's quench, last relaxed in r²SCAN+rVV10 by our DFT code.", "cubic_cell_side_angstrom": 10.765, "positions_angstrom": {"Hf": [[2.35, 4.55, 0.26], [5.82, 0.97, 3.37], [2.02, 9.01, 7.05], [7.59, 7.28, 5.12], [10.39, 4.66, 5.04]], "In": [[7.35, 4.86, 7.67], [9.98, 6.37, 7.66], [5.0, 6.47, 9.92], [5.09, 3.24, 5.9], [9.18, 1.61, 8.16], [4.8, 5.71, 3.39], [6.39, 10.7, 6.67], [4.72, 10.18, 9.58], [2.75, 2.92, 3.57], [7.67, 6.37, 0.55], [5.09, 3.24, 1.09], [7.56, 4.21, 2.76], [2.7, 10.76, 1.89], [10.05, 3.81, 10.17]], "Mg": [[7.35, 8.33, 9.3], [3.53, 0.76, 6.64], [1.75, 6.98, 9.23], [8.53, 9.9, 2.83], [1.48, 3.69, 7.88], [3.36, 8.62, 4.17], [2.48, 7.66, 1.27], [2.45, 6.09, 5.73], [0.11, 4.7, 2.35], [1.49, 0.99, 9.43], [0.02, 1.45, 1.45], [10.46, 6.92, 0.86]], "O": [[6.62, 10.53, 1.79], [6.17, 5.07, 1.47], [3.51, 4.32, 2.02], [8.42, 7.93, 7.66], [3.12, 6.53, 10.54], [2.61, 10.41, 8.43], [6.96, 10.29, 9.63], [1.15, 5.04, 9.39], [9.17, 4.85, 8.69], [6.21, 7.84, 0.4], [2.68, 2.5, 10.1], [4.09, 6.98, 5.02], [9.17, 0.24, 1.05], [4.59, 10.03, 3.37], [8.43, 2.33, 9.99], [8.8, 5.62, 6.03], [9.41, 8.34, 5.28], [6.91, 6.1, 9.37], [0.86, 5.12, 6.58], [6.27, 6.29, 6.54], [10.3, 2.27, 5.63], [5.21, 1.13, 5.41], [6.39, 8.81, 5.91], [8.45, 0.22, 6.75], [3.73, 9.47, 6.12], [0.54, 3.31, 0.96], [0.44, 7.98, 7.91], [1.29, 5.91, 1.41], [1.58, 7.94, 5.22], [10.37, 6.22, 3.79], [4.37, 4.37, 10.13], [5.28, 8.31, 8.63], [0.98, 8.13, 10.67], [6.92, 2.3, 1.83], [4.16, 1.74, 2.43], [4.16, 7.42, 2.42], [0.57, 10.33, 6.4], [7.94, 2.84, 6.87], [1.14, 4.12, 3.92], [7.2, 8.35, 3.29], [0.24, 2.39, 8.69], [9.93, 8.45, 2.04], [1.05, 0.16, 0.4], [6.52, 2.98, 4.3], [9.24, 5.18, 1.15], [1.92, 8.95, 2.78], [10.32, 10.33, 3.78], [5.62, 3.75, 7.8], [3.81, 4.36, 4.78], [7.73, 0.55, 4.11], [9.22, 3.49, 3.68], [10.01, 10.38, 8.93], [2.48, 1.39, 5.15], [6.85, 5.78, 3.97], [3.99, 9.6, 0.67], [3.19, 2.76, 7.33], [1.36, 1.39, 2.85], [5.01, 0.78, 8.0], [5.43, 1.69, 10.44], [9.01, 7.87, 10.44], [2.98, 7.15, 7.54]], "Sn": [[5.59, 8.79, 2.05], [7.36, 0.95, 0.25], [0.67, 0.84, 4.75], [10.3, 9.52, 0.05], [4.39, 2.66, 8.95], [8.34, 2.16, 5.05], [4.87, 7.71, 6.73], [9.66, 9.37, 7.12], [0.15, 8.3, 3.8]]}}, "density": {"method": "The volume that VASP's r²SCAN+rVV10 gave after the learned potential's quench.", "known_error": "It was 4% from the measured density (root mean square) in 45 oxide glasses and dense films.", "g_per_cm3": 6.44}, "thermal_conductivity": {"method": "Calculated by the harmonic theory of Allen and Feldman, in r²SCAN+rVV10 without spin, by our plane-wave PAW DFT code. That relaxed the cell's atoms again at its volume, to 0.003 eV/Å, and found its force constants by perturbation theory, at 500 eV and Γ. They were interpolated to 4×4×4 wavevectors, with the long-ranged forces of the Born charges. A mode's diffusivity sums its couplings to the others by the heat flux, and we gave that sum's delta function a Gaussian's standard deviation of 1.1 meV, which is four spacings of the lower half of the modes. The modes have Bose–Einstein statistics, and the structure is frozen at every temperature. Anharmonicity, the long free paths of sound waves, any electrons' heat and a film's interfaces are left out.", "known_error": "It usually reads low, and it failed its check on films. For about 55 bulk oxide glasses at room temperature, it gave a median 0.8 of the measured value, and 0.65 to 1.1 for eight in ten. About a quarter of those were measured as diffusivities, which we multiplied by our own heat capacities. For 19 oxide and nitride films the median was 0.8 too, but that range was 0.5 to 1.6, and it predicted the changes between one laboratory's films no better than assuming none. In–Zn and In–Ga–Zn oxides read 0.45 to 0.75, and no oxide of Hf or Zr could be checked. Other temperatures are nearly unchecked, and the cold values can be much lower still, as Si₃N₄'s was at 100 K.", "at_300_k_w_per_m_k": 0.828, "along_x_y_and_z_at_300_k_w_per_m_k": [0.841, 0.809, 0.836], "by_temperature_w_per_m_k": {"100 K": 0.413, "150 K": 0.575, "200 K": 0.691, "250 K": 0.772, "300 K": 0.828, "400 K": 0.897, "500 K": 0.934, "600 K": 0.955}}, "dielectric_response": {"method": "Perturbation theory in r²SCAN+rVV10 by our DFT code, on a shifted 2×2×2 mesh, with the ions' part from the harmonic modes at Γ. One soft mode can dominate that part in a cell.", "known_error": "These weren't themselves checked against measurements. In 356 oxide cells both constants were a median 2% above those of a method in VASP, whose static constant erred by about 25% against measured oxides. That one was 1.6 to 1.8 times too high for five of nine films with much La or Zr, and only 0.4 to 0.6 of the four highest measured constants, those of Nb₂O₅, SrTa₂O₆, LaLuO₃ and a bismuth borate.", "electronic_dielectric_constant": 4.06, "static_dielectric_constant": 16.5, "mean_born_charges_e": {"Hf": 4.81, "In": 3.27, "Mg": 2.09, "O": -2.14, "Sn": 3.97}}, "notes_on_the_results": {"remarks": ["2 of the 6 melts showed Bragg peaks at first, and ended amorphous only when cooled again, faster."]}, "run_times": ["r²SCAN+rVV10 relaxation, perturbation theory with a field and Allen–Feldman sums in our DFT code (101 atoms): 578 s on 16 vCPUs (AMD EPYC)."]}